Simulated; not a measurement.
{"formula": "Nb3O7Cl", "space_group": "Pnma", "property": "electric field gradients and quadrupole couplings", "method": {"name": "r²SCAN", "program": "dft", "known_error": "In our tests on 74 crystals, 83 quadrupole couplings of various elements lay typically 10% from the measured ones, and within 25% four times in five, though small ones can be far off."}, "notes": ["The gradients are for atoms at rest. Vzz is the tensor's principal value of largest size. A coupling is the size of eQVzz/h, for the isotope's tabulated quadrupole moment Q (Stone, IAEA, INDC(NDS)-0833, 2021). A site's number counts its element's sites in the structure's order.", "The remaining notes are on the crystal's structure and ground state.", "The gap in r²SCAN is typically 20 to 30% too narrow, by our tests."], "values": {"sites": {"Nb1": {"Vzz_1e21_V_per_m2": -11.9, "asymmetry": 0.17, "isotope": "93Nb", "quadrupole_coupling_size_MHz": 91.9, "highest_NQR_line_MHz": 15.3}, "Nb2": {"Vzz_1e21_V_per_m2": 4.95, "asymmetry": 0.69, "isotope": "93Nb", "quadrupole_coupling_size_MHz": 38.3, "highest_NQR_line_MHz": 6.13}, "O1": {"Vzz_1e21_V_per_m2": -1.55, "asymmetry": 0.01, "isotope": "17O", "quadrupole_coupling_size_MHz": 0.959, "highest_NQR_line_MHz": 0.288}, "O2": {"Vzz_1e21_V_per_m2": -1.37, "asymmetry": 0.43, "isotope": "17O", "quadrupole_coupling_size_MHz": 0.847, "highest_NQR_line_MHz": 0.246}, "O3": {"Vzz_1e21_V_per_m2": 1.92, "asymmetry": 0.21, "isotope": "17O", "quadrupole_coupling_size_MHz": 1.19, "highest_NQR_line_MHz": 0.354}, "O4": {"Vzz_1e21_V_per_m2": 3.65, "asymmetry": 0.7, "isotope": "17O", "quadrupole_coupling_size_MHz": 2.26, "highest_NQR_line_MHz": 0.628}, "Cl": {"Vzz_1e21_V_per_m2": 10.2, "asymmetry": 0.3, "Vzz_axis": "along b", "isotope": "35Cl", "quadrupole_coupling_size_MHz": 20.1, "highest_NQR_line_MHz": 10.2}}}, "structure": {"cell": {"a": 15.595, "b": 10.953, "c": 3.847}, "sites": [["Nb", "4c", 0.0307, 0.25, 0.0474], ["Nb", "8d", 0.164, 0.5361, 0.0011], ["O", "4c", 0.0242, 0.25, 0.5137], ["O", "8d", 0.0668, 0.6253, 0.9943], ["O", "8d", 0.1139, 0.1163, 0.0056], ["O", "8d", 0.2001, 0.5298, 0.5021], ["Cl", "4c", 0.2587, 0.25, 0.5066]], "relaxed_in": "r²SCAN", "starting_structure": "a measured one from the Crystallography Open Database"}, "ground_state": {"method": "r²SCAN", "program": "dft", "energy_above_hull_meV_per_atom": 0, "magnetic_order": "none"}, "notes_on_the_results": {"notes": ["By Löwdin's projections, Cl's p orbital along the axis of Vzz holds 1.74 electrons, and the two across it 1.88 each on average. These counts move charge from anions to cations, so they compare only between sites with like neighbours, and to about 0.03 electron. In our tests an imbalance of under 0.2 electron followed the gradient poorly."]}, "run_times": {"this_property": ["r²SCAN single point with electric field gradients (44 atoms, 60 k-points): 17 s on 16 vCPUs (AMD EPYC).", "r²SCAN single point (44 atoms, 60 k-points): 29 s on 16 vCPUs (AMD EPYC).", "Together these used 12 vCPU-minutes."]}}